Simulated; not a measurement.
{"material": "amorphous SiO₂/largely crystalline HfO₂ with an oxide layer of 75% Sc and 25% Gd", "family": "dipole layers between amorphous silica and largely crystalline hafnia", "design": {"dopant": "Sc", "codopant": "Gd", "share": 25}, "added_cations_1e14_per_cm2": {"Gd": 1.81, "Sc": 5.44}, "method": "Learned potentials made this structure. NEP89 quenched the two films, and PET-MAD relaxed them, and then, with every mass set to 25 u, melted the middle of the stack at 5000 K, held it at 3200 K for 4.5 ps, cooled it to 1400 K in 9 ps and then to 100 K, and relaxed it. r²SCAN in VASP at 420 eV (PAW, Γ point, dipole correction) then relaxed it for up to 12 steps, towards 0.12 eV/Å. Atoms tagged 0 stayed where the potentials put them, and those tagged 2 moved as one body. A threshold shift is the vacuum step of a blank, which is the same stack with a layer of HfO₂, less this stack's. The learned potential is poor for open 4f shells, so it melted Y in place of Gd, and only the DFT relaxation tells the two apart. There Gd is trivalent, with its 4f electrons held in the core, so their levels are left out of the gap. Our DFT code has no PAW file of Eu, Gd or Yb with 4f in the core, so VASP calculated these cells. The undoped ones are our DFT code's.", "check_against_measurements": "This method missed its check: for six elements, differences between mean shifts were 0.32 V off, where 0.25 was allowed and predicting no change gives 0.44. That supports a large change's direction, and not its size. The other quantities are unchecked. Measured with Gd alone, in other stacks: about −0.35 V from a cap of unknown dose, though +0.11 V without the gate's silicon overlayer (Caraveo-Frescas et al., Applied Physics Letters, 2012). Measured with Sc alone, in other stacks: −0.05 V for a whole film of its oxide, with fixed charge taken out (Adachi et al., ECS Transactions 11(4), 157, 2007).", "limits": "There is no silicon channel, gate metal or fixed charge, and the layer was put at the interface by hand. The potentials have no explicit long-range electrostatics. PET-MAD's energies favour large dipoles more than r²SCAN's do, so it probably exaggerates differences between layers. The slab's free faces can set its gap. The melt's height is fixed by an assumed volume for each oxide, which the added thickness mostly repeats.", "note": "This is one small glass. Its step scatters from glass to glass by 0.6 to 1.2 V, depending on the layer, so only the mean of many is a prediction. A state's shares are of its weight inside VASP's PAW spheres, and another division would give other shares.", "zero_of_the_shifts": "The blank only adds HfO₂ to HfO₂, which should shift nothing, yet its vacuum step lies 0.26 ± 0.05 V from that of the stack with no layer, for an unknown cause. So the zero of these shifts is unsure by about that much, and those from the blank were mostly more negative than the measured ones.", "threshold_shift_of_all_cells_V": {"mean": -0.302, "standard_error": 0.073, "cells": 128, "mean_from_the_stack_with_no_layer": -0.037}, "r2SCAN": {"vacuum_step_hafnia_less_silica_eV": -2.262, "slab_gap_eV": 4.059, "highest_filled_state_shares": {"Si": 0.0, "O": 0.99, "Hf": 0.0, "Sc": 0.0, "Gd": 0.0}, "lowest_empty_state_shares": {"Si": 0.0, "O": 0.15, "Hf": 0.83, "Sc": 0.02, "Gd": 0.0}, "threshold_shift_V": 0.889, "largest_force_left_eV_per_angstrom": 0.341, "dopants": {"Gd": {"effective_coordination_number": 5.77, "oxygen_bond_angstrom": 2.319, "share_of_its_oxygens_on_Si": 0.58, "share_of_its_oxygens_on_Hf": 0.5}, "Sc": {"effective_coordination_number": 4.72, "oxygen_bond_angstrom": 2.089, "share_of_its_oxygens_on_Si": 0.48, "share_of_its_oxygens_on_Hf": 0.57}}, "Si_O_Si_bridges": 40, "oxygens_on_one_Si": 16, "O_O_bonds": 0}, "structure_from_the_learned_potentials": {"cell_angstrom": [10.5, 10.5, 28.0], "elements": "Si Si Si O Si O Si O O O O Si Si Si Si O O Si O Si Si O O Si O Si O O Si O O Si O Si O Si Si O Si Si Si O O O O O O O O Si O O O O Si O O O O O O O O O O O O O O O O O O Hf Hf O O O O O O O O O Hf O O O O O O O O Hf O O O Hf O Hf O O Hf O Hf Hf Hf O O O Hf O O Hf Hf O O Hf O O Hf Hf O O O Hf Hf O O Hf Hf O Hf O O O O Hf Hf O O Hf O O O O Sc O Sc Sc O Sc Sc Gd O O O O O Gd O O Sc O", "tags": "10111100011101110101110110100110100001000111000001010100100100000101011121111211211122212221211122121122112222222211222211212111121121211212122111111111111111111111", "positions_angstrom": [[2.749, 7.313, 12.323], [4.583, 10.281, 5.935], [4.461, 6.513, 10.37], [0.144, 0.616, 11.753], [9.094, 10.046, 15.374], [8.35, 3.979, 9.891], [7.96, 3.932, 8.32], [3.571, 0.845, 5.177], [2.392, 4.998, 7.439], [1.146, 3.598, 12.896], [5.715, 6.954, 9.434], [0.557, 4.096, 14.388], [2.43, 1.911, 5.694], [5.365, 8.188, 13.986], [4.109, 2.399, 10.37], [2.395, 10.069, 13.934], [4.439, 0.126, 7.538], [1.718, 4.374, 11.542], [9.932, 1.533, 7.193], [9.216, 5.043, 10.794], [9.428, 10.481, 10.852], [3.678, 7.801, 11.107], [4.771, 2.489, 8.715], [1.228, 9.0, 14.142], [5.21, 2.045, 11.477], [3.667, 1.329, 8.339], [3.245, 6.018, 9.421], [2.744, 3.464, 5.266], [8.448, 7.494, 6.492], [10.005, 5.249, 14.746], [5.424, 9.769, 13.52], [3.612, 7.319, 6.222], [2.288, 5.768, 12.171], [7.721, 10.218, 5.753], [0.664, 5.128, 5.573], [2.115, 6.365, 8.27], [6.062, 6.389, 7.96], [8.163, 0.757, 14.93], [2.249, 4.91, 5.814], [8.604, 1.15, 8.047], [9.87, 1.815, 5.589], [2.907, 3.467, 10.888], [9.853, 8.996, 10.187], [9.037, 6.503, 10.089], [9.361, 3.34, 5.252], [0.924, 1.578, 5.124], [7.606, 2.42, 7.862], [9.434, 7.773, 7.769], [8.337, 8.736, 5.451], [9.914, 7.616, 9.312], [4.711, 6.505, 7.1], [3.187, 1.081, 9.871], [7.852, 10.403, 7.366], [8.045, 0.037, 11.725], [9.651, 4.77, 5.995], [9.295, 4.494, 7.568], [0.872, 6.899, 9.153], [6.132, 10.405, 5.408], [3.072, 6.178, 5.166], [8.521, 5.081, 12.232], [4.128, 8.732, 5.636], [7.008, 7.414, 7.185], [8.808, 6.131, 5.661], [6.715, 4.896, 7.95], [2.352, 7.602, 7.231], [10.385, 2.608, 14.705], [8.712, 0.802, 5.01], [1.367, 8.05, 12.812], [2.51, 1.845, 7.321], [9.094, 0.9, 9.542], [5.052, 5.506, 11.468], [0.331, 4.613, 10.73], [8.662, 1.42, 22.917], [3.187, 6.483, 18.921], [8.338, 10.138, 18.808], [2.037, 8.346, 19.039], [4.322, 10.217, 17.25], [8.632, 3.171, 20.962], [1.955, 4.748, 18.983], [9.905, 3.139, 17.39], [0.978, 8.406, 22.99], [4.542, 8.418, 19.234], [9.615, 10.307, 16.986], [4.438, 4.899, 19.421], [4.787, 4.908, 21.447], [8.666, 8.412, 22.926], [8.63, 10.159, 20.97], [5.055, 1.63, 15.595], [5.907, 3.162, 21.15], [3.417, 1.413, 22.929], [8.635, 6.67, 20.961], [4.547, 1.387, 19.248], [0.662, 6.665, 21.161], [3.25, 3.179, 18.917], [4.672, 3.326, 17.431], [9.724, 4.965, 19.287], [3.418, 8.403, 22.917], [7.376, 6.661, 22.543], [1.983, 1.41, 19.217], [10.042, 4.916, 21.448], [7.253, 4.879, 18.638], [7.25, 8.358, 19.028], [7.371, 3.166, 22.543], [3.383, 6.642, 20.969], [8.355, 6.641, 18.783], [3.087, 10.149, 18.872], [10.042, 8.411, 21.46], [3.377, 10.165, 20.972], [3.378, 3.153, 20.963], [3.416, 4.899, 22.923], [10.043, 1.414, 21.455], [0.976, 1.414, 22.985], [0.973, 4.914, 22.981], [7.374, 10.163, 22.551], [5.719, 8.412, 17.55], [7.36, 4.829, 15.265], [0.655, 3.164, 21.164], [2.127, 10.16, 22.56], [6.227, 8.409, 22.974], [0.656, 10.161, 21.177], [8.404, 3.161, 18.784], [6.092, 4.88, 16.838], [6.221, 4.912, 22.972], [9.796, 1.301, 19.26], [8.663, 4.92, 22.914], [3.526, 3.12, 15.595], [5.782, 1.381, 17.558], [6.868, 10.125, 17.312], [7.289, 1.434, 19.041], [2.126, 6.656, 22.554], [0.675, 8.308, 17.549], [7.041, 6.818, 16.98], [4.786, 1.413, 21.452], [9.803, 8.497, 19.14], [6.224, 1.419, 22.976], [1.348, 8.09, 15.463], [9.7, 6.648, 17.223], [4.794, 8.407, 21.45], [0.637, 1.43, 17.725], [5.902, 10.163, 21.166], [8.646, 8.528, 15.278], [2.126, 3.16, 22.551], [5.908, 6.658, 21.152], [1.805, 6.559, 17.337], [7.093, 2.744, 13.462], [1.614, 10.171, 17.347], [4.056, 0.039, 14.992], [4.503, 6.501, 17.343], [8.222, 2.792, 15.061], [1.036, 1.312, 13.358], [7.187, 2.902, 16.965], [0.464, 4.936, 17.638], [6.593, 0.996, 12.596], [6.509, 4.91, 12.946], [6.527, 7.107, 13.816], [4.642, 4.793, 15.222], [1.923, 4.554, 15.216], [10.476, 10.082, 14.385], [3.838, 7.442, 13.583], [3.148, 6.5, 15.546], [4.876, 8.412, 15.558], [2.836, 1.884, 14.276], [8.476, 6.568, 15.323], [2.149, 2.739, 17.104]]}, "structure_after_r2SCAN": {"cell_angstrom": [10.5, 10.5, 28.0], "elements": "Si Si Si O Si O Si O O O O Si Si Si Si O O Si O Si Si O O Si O Si O O Si O O Si O Si O Si Si O Si Si Si O O O O O O O O Si O O O O Si O O O O O O O O O O O O O O O O O O Hf Hf O O O O O O O O O Hf O O O O O O O O Hf O O O Hf O Hf O O Hf O Hf Hf Hf O O O Hf O O Hf Hf O O Hf O O Hf Hf O O O Hf Hf O O Hf Hf O Hf O O O O Hf Hf O O Hf O O O O Sc O Sc Sc O Sc Sc Gd O O O O O Gd O O Sc O", "tags": "10111100011101110101110110100110100001000111000001010100100100000101011121111211211122212221211122121122112222222211222211212111121121211212122111111111111111111111", "positions_angstrom": [[2.747, 7.079, 12.176], [4.583, 10.281, 5.935], [4.498, 6.389, 10.294], [0.203, 0.43, 11.541], [8.931, 9.465, 15.02], [8.263, 3.992, 9.932], [7.96, 3.932, 8.32], [3.571, 0.845, 5.177], [2.392, 4.998, 7.439], [1.059, 3.256, 12.717], [5.754, 6.935, 9.441], [0.564, 3.386, 14.255], [2.43, 1.911, 5.694], [5.445, 7.603, 13.747], [4.158, 2.413, 10.362], [2.26, 9.665, 14.203], [4.439, 0.126, 7.538], [1.646, 4.186, 11.48], [9.932, 1.533, 7.193], [9.178, 5.016, 10.847], [9.44, 10.33, 10.738], [3.731, 7.657, 11.062], [4.771, 2.489, 8.715], [1.107, 8.551, 13.992], [5.286, 2.293, 11.512], [3.667, 1.329, 8.339], [3.24, 5.98, 9.386], [2.744, 3.464, 5.266], [8.448, 7.494, 6.492], [9.858, 4.291, 14.803], [5.532, 9.163, 13.278], [3.612, 7.319, 6.222], [2.234, 5.527, 12.264], [7.721, 10.218, 5.753], [0.664, 5.128, 5.573], [2.115, 6.365, 8.27], [6.062, 6.389, 7.96], [7.993, 0.203, 14.59], [2.249, 4.91, 5.814], [8.604, 1.15, 8.047], [9.87, 1.815, 5.589], [2.859, 3.412, 10.766], [9.91, 8.916, 10.078], [9.023, 6.464, 10.116], [9.361, 3.34, 5.252], [0.924, 1.578, 5.124], [7.606, 2.42, 7.862], [9.434, 7.773, 7.769], [8.337, 8.736, 5.451], [9.912, 7.527, 9.282], [4.711, 6.505, 7.1], [3.286, 1.035, 9.904], [7.852, 10.403, 7.366], [8.112, -0.319, 11.66], [9.651, 4.77, 5.995], [9.295, 4.494, 7.568], [0.861, 6.809, 9.16], [6.132, 10.405, 5.408], [3.072, 6.178, 5.166], [8.532, 5.05, 12.33], [4.128, 8.732, 5.636], [7.008, 7.414, 7.185], [8.808, 6.131, 5.661], [6.715, 4.896, 7.95], [2.352, 7.602, 7.231], [10.574, 1.836, 14.511], [8.712, 0.802, 5.01], [1.416, 7.955, 12.501], [2.51, 1.845, 7.321], [9.023, 0.858, 9.55], [4.993, 5.268, 11.305], [0.271, 4.565, 10.717], [8.6, 0.72, 22.508], [3.094, 5.757, 18.521], [8.299, 9.487, 18.444], [1.982, 7.629, 18.684], [4.263, 9.564, 16.936], [8.57, 2.471, 20.554], [1.907, 3.982, 18.39], [9.863, 2.425, 17.003], [0.916, 7.706, 22.581], [4.472, 7.724, 18.882], [9.492, 9.713, 16.61], [4.354, 4.193, 19.024], [4.725, 4.208, 21.038], [8.604, 7.712, 22.517], [8.568, 9.46, 20.562], [5.097, 0.934, 15.221], [5.845, 2.462, 20.741], [3.355, 0.713, 22.52], [8.573, 5.97, 20.552], [4.499, 0.706, 18.881], [0.6, 5.965, 20.752], [3.197, 2.44, 18.494], [4.661, 2.647, 17.058], [9.674, 4.285, 18.868], [3.356, 7.704, 22.508], [7.314, 5.962, 22.134], [1.91, 0.722, 18.836], [9.98, 4.216, 21.039], [7.205, 4.207, 18.302], [7.223, 7.693, 18.703], [7.309, 2.466, 22.134], [3.321, 5.942, 20.56], [8.299, 5.969, 18.392], [2.994, 9.44, 18.505], [9.98, 7.711, 21.051], [3.315, 9.465, 20.563], [3.316, 2.453, 20.554], [3.354, 4.199, 22.514], [9.981, 0.714, 21.046], [0.914, 0.714, 22.576], [0.911, 4.214, 22.572], [7.312, 9.464, 22.142], [5.714, 7.735, 17.277], [7.258, 4.209, 14.998], [0.593, 2.464, 20.755], [2.065, 9.46, 22.151], [6.165, 7.709, 22.566], [0.594, 9.461, 20.768], [8.38, 2.486, 18.416], [6.014, 4.246, 16.559], [6.159, 4.213, 22.563], [9.753, 0.617, 18.872], [8.601, 4.22, 22.505], [3.586, 2.406, 15.165], [5.772, 0.737, 17.24], [6.806, 9.465, 17.005], [7.247, 0.771, 18.701], [2.064, 5.956, 22.145], [0.589, 7.605, 17.208], [6.962, 6.159, 16.683], [4.724, 0.713, 21.044], [9.747, 7.824, 18.785], [6.162, 0.719, 22.567], [1.117, 7.392, 15.091], [9.609, 6.041, 16.844], [4.732, 7.708, 21.041], [0.606, 0.724, 17.303], [5.84, 9.463, 20.757], [8.44, 7.955, 14.91], [2.064, 2.46, 22.143], [5.846, 5.958, 20.743], [1.723, 5.927, 16.957], [7.475, 2.29, 13.192], [1.5, 9.435, 17.032], [4.161, -0.746, 14.825], [4.413, 5.81, 16.963], [8.385, 2.376, 14.903], [1.214, 0.802, 13.106], [7.168, 2.251, 16.664], [0.339, 4.317, 17.099], [6.806, 0.487, 12.78], [6.389, 4.187, 12.576], [6.494, 6.427, 13.594], [4.604, 4.117, 14.822], [1.866, 3.851, 15.138], [10.3, 9.523, 14.054], [3.81, 7.12, 13.456], [3.069, 5.779, 15.146], [5.046, 7.831, 15.327], [3.008, 1.511, 13.596], [8.279, 5.971, 14.741], [2.266, 1.756, 16.624]]}, "run_times": ["melt and quench of 2 cells with the learned potential PET-MAD, 64 runs (164 atoms): 2,049 to 6,253 s each on 4 vCPUs (AMD EPYC, Intel Xeon).", "r²SCAN relaxation in VASP, 128 runs (164 atoms): 1,185 to 4,456 s each on 16 vCPUs (AMD EPYC, Intel Xeon).", "HSE06 single point in VASP, 4 runs (164 atoms): 1,251 to 1,996 s each on 16 vCPUs (AMD EPYC, Intel Xeon)."]}